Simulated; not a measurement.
{"formula": "RbAgS3", "space_group": "C2/c", "property": "band gap", "method": {"name": "HSE06, without phonons or spin–orbit coupling, but for the values that name the coupling", "program": "dft", "known_error": "In our tests on 80 compounds of Cu or Ag, HSE06 missed the measured gap by 0.35 eV on average, and was usually too narrow."}, "notes": ["HSE06's band edges were sought on its k-mesh, at points where the ground state's bands lie at or near their edges, and where its own levels pointed to a narrower gap. So a place that symmetry doesn't fix is usually taken from those bands, and is only rough.", "Coordinates of k are in the reciprocal axes of the conventional cell."], "values": {"band_gap_eV": 1.96, "gap_type": "indirect", "valence_top_at": "near k = (0.51, 0, 0.04)", "conduction_bottom_at": "zone-boundary point k = (0, 1, 0)", "least_direct_gap_eV": 2.39, "least_direct_gap_at": "near k = (0.38, 1, −0.42)", "band_gap_with_spin_orbit_eV": 1.96}, "structure": {"cell": {"a": 6.164, "b": 11.961, "c": 7.408, "beta": 108.46}, "sites": [["Rb", "4e", 0, 0.1603, 0.25], ["Ag", "4e", 0, 0.4501, 0.25], ["S", "4e", 0, 0.8143, 0.25], ["S", "8f", 0.2531, 0.0837, 0.9341]], "relaxed_in": "r²SCAN+rVV10", "starting_structure": "a calculated one from the Alexandria database"}, "ground_state": {"method": "r²SCAN+rVV10", "program": "dft", "energy_above_hull_meV_per_atom": 57, "band_gap_eV": 1.27, "magnetic_order": "none"}, "notes_on_the_results": {"notes": ["Spin–orbit coupling doesn't change the gap in r²SCAN on this structure, and so is taken not to change HSE06's."]}, "run_times": {"this_property": ["HSE06 single point with band energies (10 atoms, 80 k-points, bands at 5 k-points): 28 s on 16 vCPUs (Intel Xeon).", "r²SCAN single point, 2 runs (10 atoms): 15 s (36 k-points) and 24 s (180 k-points) on 4 vCPUs (Intel Xeon).", "r²SCAN single point with band energies (10 atoms, 36 k-points, bands at 97 k-points): 5 s on 16 vCPUs (Intel Xeon).", "r²SCAN single point with band energies, 2 runs (10 atoms, 36 k-points): 14 s (bands at 15 k-points) and 30 s (bands at 50 k-points) on 4 vCPUs (Intel Xeon).", "r²SCAN+SOC single point with band energies (10 atoms, 36 k-points, with a search for the band edges over many further k-points): 15 s on 16 vCPUs (Intel Xeon).", "Together these used 18 vCPU-minutes.", "Of these, the runs added for a study of the band edges with spin–orbit coupling (methods run: r²SCAN, r²SCAN+SOC) used 11 vCPU-minutes.", "A calculation may also rest on runs that weren't added for it."]}}